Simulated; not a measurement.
{"subject": "Segregation of Zr to the coincidence interface of Ru(0001) with Si-terminated 3C-SiC(111)", "series": ["Guests at the coincidence interface of Ru(0001) with Si-terminated 3C-SiC(111), in which the guest changes", "Zr at the interfaces of Ru (hcp), in which the other material or the faces that meet changes"], "method": "Plane-wave PAW r²SCAN, at a cutoff of 450 eV, with no spin–orbit coupling, zero-point energy or entropy. The periodic cell has 156 sites and one guest for every 0.76 nm² of the interface, 9.4 Å from its images. Its size is fixed, and its second interface, whose atoms are held, is 14.8 Å away across the Ru. The learned potential PET-MAD proposed forms at the interface from 19 starts. r²SCAN relaxed 4 of those forms, mostly the likeliest to be lowest. The perfect crystal, in a cell of 96 sites, was searched likewise. The starts had the guest both on sites and in holes, and an atom that it replaces goes to the perfect crystal. A guest beside a vacancy wasn't tried, and a large one may lie lower there. Nor was it tried on the sites of the SiC or inside that, where it may lie lower. Relaxations ran to 0.015 eV/Å, looser than the program's default, on 6 k-points with a Gaussian smearing of 0.25 eV. Each energy is a single point on 31 k-points, at a smearing of 0.15 eV, with a search for lower electronic states, extrapolated to no smearing. In those the program solves a few k-points and interpolates to the rest, which isn't its default, and the search's trials take a coarser mesh. The other cells' meshes are about as dense. The other methods are such single points on r²SCAN's lowest structures, scaled to their own volume of Ru: PBEsol (390 eV, lengths × 0.9954) and RPBE (390 eV, lengths × 1.0116). Neighbours are an element's atoms up to 1.25 times as far as its nearest. A segregation energy is a form's energy less that of the guest's lowest form in the perfect crystal, so a negative one means that the interface binds it. Whether the guest would dissolve or precipitate isn't tested.", "known_errors": "In our tests on 6 cases at interfaces, twice the area moved the lowest segregation energy by 0.04 eV on average (8% of the mean size, and at most 0.11 eV), and the change in the work of separation by 0.07 eV on average (8% of the mean size, and at most 0.18 eV). Harder searches on other potentials found a form over 0.05 eV lower, in the bulk or at the interface, in none of 20 random cases, and on the faces in 4 of 20. None of those tests had a compound wire or SiO2. ", "lab_check": "Too few measurements could be compared to pass or fail our segregation energies at interfaces. Against the only one, a loosely measured enthalpy at Al's interface with Al₂O₃, r²SCAN bound the guest too weakly, by 57% of the measured size.", "clean_interface": {"method": "r²SCAN", "surface_cells_of_wire_and_partner": [4, 3], "angle_between_their_shortest_lattice_vectors_deg": 30.0, "wire_strain_percent": 0, "partner_principal_strains_percent": [1.4, 1.4], "wire_thickness_A": 14.8, "partner_thickness_A": 10.3, "wire_atoms_in_a_full_layer": 12, "wire_atoms_added_at_the_interface": 0, "wires_outer_layers": [{"atoms": 12, "spacing_from_the_partners_first_layer_A": 2.27}], "pairs_across_the_interface": {"Ru-C": {"shortest_A": 2.71}, "Ru-Si": {"shortest_A": 2.44, "within_3.08_A": {"pairs_per_nm2": 23.7, "mean_A": 2.65}}}, "work_of_separation_J_m2": 4.11, "work_of_parting_one_layer_within_the_wire_J_m2": 5.15, "found_by": "learned potentials' searches over translations and the number of the wire's atoms, with the lowest forms relaxed in r²SCAN. The orientation and termination were chosen, and the interface was kept sharp."}, "in_the_perfect_crystal": [{"form": "in place of Ru", "r²SCAN": {"site_without_the_guest": {"neighbours": "12 Ru at a mean 2.67 Å", "Voronoi_volume_A3": 13.5}, "guest_to_neighbours_A": {"Ru": [2.71, 2.71, 2.71, 2.71, 2.71, 2.71, 2.76, 2.76, 2.76, 2.76, 2.76, 2.77]}, "guest_Voronoi_volume_A3": 14.5, "largest_move_of_the_host_A": 0.07, "guest_Bader_charge_e": 1.58, "guest_Hirshfeld_moment_muB": 0.0}, "PBEsol": {"guest_Hirshfeld_moment_muB": 0.0}, "RPBE": {"guest_Hirshfeld_moment_muB": 0.0}}], "at_the_interface": [{"form": "in place of Ru, 1.0 Å from the plane (the roomiest site)", "such_places_per_nm2": 3.95, "r²SCAN": {"site_without_the_guest": {"neighbours": "9 Ru at a mean 2.70 Å, 1 C at a mean 2.71 Å and 3 Si at a mean 2.86 Å", "Voronoi_volume_A3": 14.3}, "guest_to_neighbours_A": {"C": [2.47], "Ru": [2.72, 2.72, 2.72, 2.82, 2.82, 2.83, 2.92, 2.92, 2.92], "Si": [2.78, 2.78, 2.78]}, "guest_Voronoi_volume_A3": 15.1, "largest_move_of_the_host_A": 0.09, "guest_Bader_charge_e": 1.64, "guest_Hirshfeld_moment_muB": 0.0, "segregation_energy_eV": -1.62}, "PBEsol": {"guest_Hirshfeld_moment_muB": 0.0}, "RPBE": {"guest_Hirshfeld_moment_muB": 0.0}}, {"form": "in place of Ru, 1.2 Å from the plane", "such_places_per_nm2": 11.84, "r²SCAN": {"site_without_the_guest": {"neighbours": "1 Si at a mean 2.44 Å and 9 Ru at a mean 2.67 Å", "Voronoi_volume_A3": 14.2}, "guest_to_neighbours_A": {"Si": [2.67, 3.17, 3.18], "Ru": [2.71, 2.73, 2.73, 2.74, 2.74, 2.75, 2.78, 2.8, 2.81], "C": [3.24, 3.28, 3.76]}, "guest_Voronoi_volume_A3": 15.6, "largest_move_of_the_host_A": 0.42, "guest_Bader_charge_e": 1.56, "guest_Hirshfeld_moment_muB": 0.0, "segregation_energy_eV": -0.14}}, {"form": "in place of Ru, 3.2 Å from the plane", "such_places_per_nm2": 11.84, "r²SCAN": {"site_without_the_guest": {"neighbours": "12 Ru at a mean 2.66 Å", "Voronoi_volume_A3": 13.4}, "guest_to_neighbours_A": {"Ru": [2.62, 2.65, 2.72, 2.73, 2.73, 2.75, 2.76, 2.76, 2.77, 2.77, 2.79, 2.86]}, "guest_Voronoi_volume_A3": 14.6, "largest_move_of_the_host_A": 0.28, "guest_Bader_charge_e": 1.57, "guest_Hirshfeld_moment_muB": 0.0, "segregation_energy_eV": -0.03}}, {"form": "in place of Ru, 3.2 Å from the plane (the tightest site)", "such_places_per_nm2": 3.95, "r²SCAN": {"site_without_the_guest": {"neighbours": "12 Ru at a mean 2.66 Å", "Voronoi_volume_A3": 13.2}, "guest_to_neighbours_A": {"Ru": [2.61, 2.62, 2.62, 2.73, 2.73, 2.73, 2.76, 2.76, 2.76, 2.77, 2.77, 2.77]}, "guest_Voronoi_volume_A3": 14.2, "largest_move_of_the_host_A": 0.12, "guest_Bader_charge_e": 1.55, "guest_Hirshfeld_moment_muB": 0.0, "segregation_energy_eV": 0.12}}], "lowest_form": {"segregation_energy_eV": {"r²SCAN": -1.62, "PBEsol": -1.62, "RPBE": -1.52}, "agreement": "The methods agree on the sign. In r²SCAN, PBEsol and RPBE the interface binds the guest. They span 0.10 eV, or 6% of the largest."}, "cohesion": {"method": "The cell is parted between its two materials by 13 Å of vacuum, with a dipole correction, and relaxed. The change in the work of separation is the guest's energy on the faces less that in its lowest form at the interface (Rice and Wang's measure), so a positive one strengthens it and a negative one embrittles it. This is ideal brittle parting, with no plasticity, and it matters only as far as the guest gathers there. r²SCAN relaxed 3 of the potential's forms on the faces. The two materials stay joined at the cell's second interface.", "lab_check": "This sort missed its lab check, of the sign of a guest's effect on adhesion. With the guest in the lowest form that counted on either face, r²SCAN (in some cases r²SCAN+rVV10) had the right sign in 12 of 13 cases where it lowers a measured adhesion, and in 6 of 11 where it raises one (3 of 11 before we found values on oxides' faces unsound, and stopped counting them). With the guest kept on the wire's face those were 9 of 13 and 9 of 11. Most of the measurements are loose, and a bare face can be far more reactive than a real one.", "doubts": ["Some of these results are doubtful; see the notes after them."], "with_the_guest_on_the_face_of_the_wire": {"form": "in place of Ru, 0.4 Å beyond the outermost plane of the face of Ru", "r²SCAN": {"site_without_the_guest": {"neighbours": "9 Ru at a mean 2.66 Å"}, "guest_off_that_site_A": 0.4, "guest_to_neighbours_A": {"Ru": [2.8, 2.8, 2.8, 2.8, 2.8, 2.8, 2.9, 2.9, 2.9]}, "largest_move_of_the_host_A": 0.07, "guest_Bader_charge_e": 1.51, "guest_Hirshfeld_moment_muB": 0.0, "change_in_work_function_eV": -0.23, "segregation_energy_eV": -1.38}, "PBEsol": {"guest_Hirshfeld_moment_muB": 0.0}, "RPBE": {"guest_Hirshfeld_moment_muB": 0.0}, "change_in_work_of_separation_eV_per_guest": {"r²SCAN": 0.25, "PBEsol": 0.14, "RPBE": 0.32}, "at_this_coverage": {"r²SCAN": {"J_m2": 0.05, "percent_of_the_clean_work": 1.3}}, "agreement": "The methods agree on the sign. In r²SCAN, PBEsol and RPBE it raises the work of separation of the interface. They span 0.18 eV, or 56% of the largest."}, "with_the_guest_on_the_face_of_the_other_material": {"form": "added, 1.9 Å beyond the outermost plane of the face of SiC", "r²SCAN": {"guest_to_neighbours_A": {"C": [2.47], "Si": [2.57, 2.57, 2.62]}, "largest_move_of_the_host_A": 0.05, "guest_Bader_charge_e": 1.1, "guest_Hirshfeld_moment_muB": 0.51, "change_in_work_function_eV": -1.78, "segregation_energy_eV": 0.13}, "PBEsol": {"guest_Hirshfeld_moment_muB": 0.21}, "RPBE": {"guest_Hirshfeld_moment_muB": 0.38}, "change_in_work_of_separation_eV_per_guest": {"r²SCAN": 1.75, "PBEsol": 1.46, "RPBE": 1.52}, "at_this_coverage": {"r²SCAN": {"J_m2": 0.37, "percent_of_the_clean_work": 9.0}}, "agreement": "The methods agree on the sign. In r²SCAN, PBEsol and RPBE it raises the work of this parting, which isn't the easiest. They span 0.29 eV, or 17% of the largest."}, "notes_on_the_results": {"doubts": ["A form on the SiC that relaxed about 0.7 eV lower than the one given there isn't counted, since in it the guest has sunk into the other material, or displaced one of its atoms.", "In r²SCAN, PBEsol and RPBE, on the faces, the cell without the guest is magnetic, and the guest can change its moments."]}}, "structure": {"about": "The lowest form at the interface, relaxed in r²SCAN, in Å, from the guest outwards. The interface is normal to z.", "cell": [[8.113, 4.684, 0.0], [-8.113, 4.684, 0.0], [0.0, 0.0, 25.065]], "atoms": "Zr 0.00 0.00 0.00; C 0.00 0.00 2.47; Ru -1.34 -2.33 -0.35; Ru -1.35 2.34 -0.35; Ru 2.70 0.01 -0.35; Si -0.96 1.68 2.00; Si -0.97 -1.68 2.00; Si 1.94 -0.01 2.00; Ru 1.40 -2.42 -0.38; Ru -2.80 0.01 -0.38; Ru 1.41 2.42 -0.38; Ru -0.01 -1.56 -2.47; Ru -1.35 0.79 -2.47; Ru 1.36 0.78 -2.47; Ru -2.68 -1.55 -2.42; Ru 2.69 -1.54 -2.42; Ru 0.00 3.11 -2.42; Si -3.54 0.00 1.96; Si 1.77 3.07 1.96; Si 1.78 -3.07 1.96; C -2.72 1.57 2.68; C 2.72 1.57 2.68; C 0.00 -3.14 2.68; C 0.01 3.14 2.69; C -2.72 -1.57 2.69; C 2.72 -1.57 2.69; Si 0.00 0.00 4.44; Ru 0.00 0.00 -4.53; Ru 4.08 -2.30 -0.36; Ru 4.09 2.31 -0.36; Ru 4.07 0.79 -2.43; Ru -4.07 0.79 -2.44; Si 4.47 -1.61 1.96; Si 4.48 1.61 1.96; Ru -2.70 0.00 -4.56; Ru 1.36 -2.34 -4.56; Ru -1.36 -2.35 -4.56; Ru 1.35 2.35 -4.56; Ru -1.35 2.36 -4.56; Ru 2.72 0.00 -4.56; Ru -5.41 0.00 -0.25; Ru 5.41 0.00 -0.26; C -1.79 0.00 5.12; C 0.90 1.55 5.12; C 0.89 -1.55 5.12; Si -2.71 1.56 4.54; Si 0.00 -3.13 4.54; Si 2.71 1.56 4.54; Si -2.71 -1.56 4.54; Si 0.00 3.13 4.54; Si 2.71 -1.57 4.54; C -5.41 0.00 2.51; C 5.41 0.00 2.51; Ru 5.40 -1.55 -2.43; Ru -5.40 -1.55 -2.44; C -1.81 3.13 5.13; C -1.81 -3.14 5.13; C 3.62 0.00 5.13; Ru -4.05 -2.33 -4.54; Ru -4.06 2.34 -4.54; Ru 0.00 -1.56 -6.69; Ru -1.36 0.79 -6.69; Ru 1.36 0.78 -6.69; C -4.51 1.54 5.14; C -4.52 -1.55 5.14; Si -5.41 0.00 4.47; Si 5.41 0.00 4.47; Ru -5.41 0.00 -4.54; Ru 5.41 0.00 -4.54; Ru -6.75 0.77 -2.44; Ru 6.76 0.77 -2.43; Si -1.79 0.00 7.01; Si 0.90 1.55 7.01; Si 0.90 -1.55 7.01; Ru -2.70 -1.56 -6.67; Ru 2.70 -1.56 -6.67; Ru 0.00 3.12 -6.67; Si 7.27 -0.01 1.96; C -0.91 1.58 7.63; C -0.91 -1.58 7.63; C 1.82 0.00 7.63; Ru -1.35 -3.90 -6.69; Ru 1.35 -3.90 -6.69; Ru -4.06 0.78 -6.69; Ru 4.06 0.79 -6.69; Si -1.81 -3.13 7.02; Si -1.81 3.13 7.02; Si 3.62 0.00 7.02; Ru 8.07 0.00 -0.36; C -3.58 0.00 7.63; C 1.80 -3.10 7.63; C 1.79 3.11 7.63; Si -4.51 1.55 7.02; Si -4.51 -1.55 7.02; Ru 5.41 -1.56 -6.69; Ru -5.41 -1.56 -6.69; Ru 0.00 0.00 -8.79; C -7.19 0.00 5.14; C 4.50 -1.58 7.63; C 4.50 1.58 7.63; Ru -1.35 2.34 -8.83; Ru -1.35 -2.34 -8.83; Ru 2.70 0.00 -8.83; Ru 1.36 -2.34 -8.83; Ru -2.70 0.00 -8.83; Ru 1.35 2.34 -8.83; Ru -8.10 0.00 -4.54; Si -0.89 -1.55 9.52; Si -0.90 1.55 9.52; Si 1.79 0.00 9.52; Ru -4.05 -2.34 -8.83; Ru 4.06 -2.34 -8.83; C 0.00 0.00 10.00; Si -7.20 0.00 7.02; Si -3.61 0.00 9.52; Si 1.81 -3.13 9.52; Si 1.81 3.13 9.52; Ru -5.41 0.00 -8.81; Ru 5.41 0.00 -8.81; C 7.23 0.00 7.63; C -2.70 1.56 10.17; C 0.00 -3.12 10.17; C 2.71 1.56 10.17; Si 4.51 1.55 9.52; Si 4.52 -1.55 9.52; C -2.70 -1.56 10.21; C 0.00 3.12 10.21; C 2.71 -1.56 10.21; Ru 0.00 -1.57 -10.95; Ru -1.36 0.78 -10.95; Ru 1.36 0.79 -10.95; C -5.41 0.00 10.00; C 5.41 0.00 10.00; Ru -2.70 -1.56 -10.94; Ru 2.71 -1.56 -10.94; Ru 0.00 3.12 -10.94; Ru -2.70 3.11 -10.95; Ru -1.34 -3.89 -10.95; Ru -4.05 0.79 -10.95; Ru 4.05 0.79 -10.95; Ru 1.34 -3.90 -10.95; Ru 2.71 3.11 -10.95; Si 7.20 0.00 9.52; Ru -8.11 0.00 -8.83; Ru 0.00 0.00 12.09; Ru -1.35 -2.34 12.04; Ru -1.35 2.34 12.04; Ru 2.70 0.00 12.04; Ru -2.71 0.00 12.04; Ru 1.35 -2.35 12.04; Ru 1.36 2.35 12.04; Ru -4.05 2.35 12.04; Ru 0.00 -4.68 12.04; Ru 4.06 2.34 12.04; Ru -5.41 0.00 12.09; Ru 5.41 0.00 12.09"}, "run_times": ["relaxations with the learned potential PET-MAD, which propose the guest's sites, 3 runs (96 to 156 atoms): 101 to 292 s each on 16 vCPUs (AMD EPYC, Intel Xeon).", "r²SCAN relaxation, 10 runs (96 to 156 atoms): 79 to 1,889 s each on 8 vCPUs (AMD EPYC, Intel Xeon).", "r²SCAN single point, with a search for lower electronic states, in the DFT code, 2 runs (96 atoms): 659 to 694 s each on 8 vCPUs (AMD EPYC).", "PBEsol stresses of the perfect crystal, for its lattice, in the DFT code (2 atoms): 13 s on 16 vCPUs (AMD EPYC).", "PBEsol single point, with a search for lower electronic states, in the DFT code, 2 runs (96 atoms): 377 to 465 s each on 8 vCPUs (AMD EPYC, AMD EPYC 9755).", "RPBE stresses of the perfect crystal, for its lattice, in the DFT code (2 atoms): 13 s on 16 vCPUs (AMD EPYC).", "RPBE single point, with a search for lower electronic states, in the DFT code, 2 runs (96 atoms): 478 to 859 s each on 8 vCPUs (AMD EPYC, Intel Xeon).", "r²SCAN single point, with a search for lower electronic states, in the DFT code, 5 runs (156 atoms): 633 to 1,620 s each on 16 vCPUs (AMD EPYC, Intel Xeon).", "PBEsol single point, with a search for lower electronic states, in the DFT code, 3 runs (156 to 157 atoms): 31 to 84 s each on one H100.", "PBEsol single point, with a search for lower electronic states, in the DFT code (156 atoms): 613 s on 16 vCPUs (Intel Xeon).", "RPBE single point, with a search for lower electronic states, in the DFT code, 3 runs (156 to 157 atoms): 27 to 101 s each on one H100.", "RPBE single point, with a search for lower electronic states, in the DFT code (156 atoms): 522 s on 16 vCPUs (AMD EPYC).", "r²SCAN relaxation (156 atoms): 30 s on one H200.", "r²SCAN relaxation, 3 runs (156 to 157 atoms): 1,399 to 1,744 s each on 16 vCPUs (AMD EPYC, Intel Xeon).", "r²SCAN relaxation (156 atoms): 50 s on one H100.", "r²SCAN single point, with a search for lower electronic states, in the DFT code (156 atoms): 143 s on one H200.", "r²SCAN single point, with a search for lower electronic states, in the DFT code, 2 runs (156 to 157 atoms): 95 to 111 s each on one H100.", "PBEsol single point, with a search for lower electronic states, in the DFT code (156 atoms): 67 s on one H200.", "RPBE single point, with a search for lower electronic states, in the DFT code (156 atoms): 71 s on one H200."]}